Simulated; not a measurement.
{"formula": "Y2Si", "space_group": "Pnma", "property": "plasma frequency and Fermi velocity", "method": {"name": "r²SCAN", "program": "The DFT code and BoltzTraP2 26.3.1", "known_error": "In our tests on 28 metals, its plasma frequencies missed the measured ones by 13% in the median and were mostly too high, most of all in the magnets Fe and FeSn, at 1.7 and 2.6 times the measured."}, "notes": ["BoltzTraP2 interpolated the bands from 320 irreducible k-points. The sums over the Fermi surface are at 300 K, without spin–orbit coupling. The plasma frequency is Drude's, unscreened. All electrons are taken to have one mean free path λ, which isn't calculated. Correlations that make electrons heavier are left out.", "These are the figures of the magnetic order that is given, and can change much with that order.", "The remaining notes are on the crystal's structure and ground state.", "r²SCAN can give a metal moments that are too large, or that the real one lacks, and can choose the wrong order."], "structure": {"cell": {"a": 7.74, "b": 4.377, "c": 9.049}, "sites": [["Y", "4c", 0.0322, 0.25, 0.1651], ["Y", "4c", 0.1405, 0.25, 0.5636], ["Si", "4c", 0.2498, 0.25, 0.8706]], "relaxed_in": "r²SCAN", "starting_structure": "a calculated one from the Open Quantum Materials Database"}, "values": {"plasma_frequency_eV": 1.69, "rms_fermi_velocity_1e5_m_per_s": 2.75, "resistivity_times_mean_free_path_1e-16_ohm_m2": 52.3, "lowest_plasma_frequency_eV": 1.19, "highest_plasma_frequency_eV": 2.14, "resistivity_times_mean_free_path_along_best_axis_1e-16_ohm_m2": 33.8, "resistivity_times_mean_free_path_along_worst_axis_1e-16_ohm_m2": 89.8, "spin_polarisation_of_current_percent": 28}, "ground_state": {"method": "r²SCAN", "program": "dft", "energy_above_hull_meV_per_atom": 55, "magnetic_order": "ferromagnetic"}, "notes_on_the_results": {"notes": ["The plasma frequency is 2.14 eV along b, 1.58 along c and 1.19 along a, with a root mean square of 1.69.", "The resistivity times λ is 33.8 × 10⁻¹⁶ Ω m² along b, 59.8 along c and 89.8 along a, with a harmonic mean of 52.3.", "The mean plasma frequency is 1.35 eV for the majority spin and 1.01 eV for the minority spin, which add in squares. In these sums the two spins have 0.18 and 0.19 states per eV and atom, with root-mean-square velocities of 3.18 and 2.29 × 10⁵ m/s. With one relaxation time, the current's spin polarisation is 28%, in favour of the majority spin."]}, "run_times": {"this_property": ["r²SCAN single point with band energies, 5 runs (12 atoms, 320 k-points, spin-polarised): from 18 s (bands at 60 k-points) to 69 s (bands at 320 k-points) on 16 vCPUs, summing to 3.6 min.", "BoltzTraP2, band interpolation and Boltzmann transport, 3 runs (12 atoms, 14 bands): from 3 s (60 irreducible k-points) to 4 s (320 irreducible k-points) on 4 vCPUs (Intel Xeon), summing to 10 s.", "Together these used 59 vCPU-minutes."]}}